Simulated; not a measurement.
{"formula": "Ca(BH4)2", "space_group": "I-42d", "property": "refractive index and optical absorption", "method": {"name": "r²SCAN by independent particles, moved to HSE06's gap, without excitons, local fields, phonons or spin–orbit coupling", "program": "dft", "known_error": "In our tests on 54 crystals with direct gaps over 1.2 eV, it missed the refractive index measured below the gap by 3% on average, while Abbe numbers were about a quarter too high, and absorption near the edge was often only half the measured."}, "notes": ["The onsets share the error of HSE06's gap. In our tests on 19 crystals other than halides to which it gave over 6 eV, HSE06 missed the measured gap, mostly an edge of absorption, by 0.65 eV on average, and was usually too narrow.", "The remaining notes are on the crystal's structure and ground state.", "The gap in r²SCAN is typically 20 to 30% too narrow, by our tests."], "caution": "The crystal's structure or ground state is in some doubt; see the notes after the results.", "values": {"refractive_index_at_long_wavelengths": 1.59, "electronic_permittivity": 2.53, "refractive_index_at_589_nm": 1.61, "refractive_index_at_589_nm_by_polarisation": {"across c": 1.61, "along c": 1.62}, "birefringence_at_long_wavelengths": 0.008, "birefringence_at_589_nm": 0.008, "abbe_number": 42, "onset_of_direct_absorption_at_1_per_μm_eV": 6.92, "onset_above_band_gap_eV": 0.29, "onset_of_direct_absorption_at_10_per_μm_eV": 7.04, "direct_absorption_at_589_nm_per_μm": 0, "efficiency_of_an_ideal_solar_cell_0.5_μm_thick_by_direct_absorption_percent": 0.0}, "structure": {"cell": {"a": 5.861, "c": 12.893}, "sites": [["Ca", "4a", 0, 0, 0], ["B", "8c", 0, 0, 0.2245], ["H", "16e", 0.1014, 0.1383, 0.8287], ["H", "16e", 0.1096, 0.1264, 0.28]], "relaxed_in": "r²SCAN", "starting_structure": "a calculated one from the Materials Project"}, "ground_state": {"method": "r²SCAN", "program": "dft", "energy_above_hull_meV_per_atom": 27, "magnetic_order": "none"}, "notes_on_the_results": {"notes": ["Every transition is moved up by 0.98 eV, which makes the least direct gap 6.63 eV, as in HSE06. That is also its band gap.", "The transition across r²SCAN's least direct gap, at Γ, is weak: its Kane energy 2|p|²/m is 0.03 eV, as a mean over polarisations (0.04 across c and 0.00 along c). That is summed over the 2 transitions within about 0.03 eV of the lowest. The first transition at that point whose mean Kane energy is 1 eV or more lies 0.48 eV higher.", "The polarisations' onsets lie close together: their spread, from where one reaches 1 per μm to where all do, is 0.01 eV.", "Up to 14 eV, the mean ε₂, smoothed by 0.1 eV, has peaks of 3.0 at 7.6 eV, 3.9 at 9.5 eV, 3.9 at 10.0 eV and 3.3 at 12.3 eV.", "The remaining notes are on the crystal's structure and ground state.", "The crystal lies 27 meV per atom above another structure of this formula, one from the Materials Project in space group Fddd."]}, "run_times": {"this_property": ["HSE06 single point with band energies (22 atoms, 32 k-points, bands at 4 k-points): 12 s on 16 vCPUs (AMD EPYC).", "r²SCAN single point with independent-particle optics (22 atoms, 75 k-points, 92 bands, k·p interpolation between the k-points): 37 s on 4 vCPUs (AMD EPYC).", "r²SCAN single point with independent-particle optics (22 atoms, 75 k-points, 1 k-point for the optics, 50 empty bands): 11 s on 4 vCPUs (AMD EPYC).", "Together these used 6.4 vCPU-minutes."]}}